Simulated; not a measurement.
{"formula": "Tl2GeCl4F2", "space_group": "C2/m", "property": "band gap", "method": {"name": "HSE06, without phonons or spin–orbit coupling, but for the values that name the coupling", "program": "dft"}, "notes": ["HSE06's band edges were sought on its k-mesh, at points where the ground state's bands lie at or near their edges, and where its own levels pointed to a narrower gap. So a place that symmetry doesn't fix is usually taken from those bands, and is only rough.", "The change that spin–orbit coupling makes to the gap is from HSE06 made self-consistent with it.", "If this is a halide perovskite, its gap with the coupling is far too narrow: in our tests by 0.5 eV with germanium, and in static cubic cells by 1.1 to 2.1 with tin and 1.5 with lead.", "Coordinates of k are in the reciprocal axes of the conventional cell."], "caution": "The crystal's structure or ground state is in some doubt; see the notes after the results.", "values": {"band_gap_eV": 4.13, "gap_type": "indirect", "valence_top_at": "near k = (0.3, 0.48, −0.33)", "conduction_bottom_at": "Γ", "least_direct_gap_eV": 4.59, "least_direct_gap_at": "Γ", "band_gap_with_spin_orbit_eV": 4.07, "least_direct_gap_with_spin_orbit_eV": 4.54}, "structure": {"cell": {"a": 10.954, "b": 6.754, "c": 5.504, "beta": 100.85}, "sites": [["Tl", "4i", 0.3302, 0, 0.6866], ["Ge", "2a", 0, 0, 0], ["Cl", "8j", 0.0954, 0.243, 0.8083], ["F", "4i", 0.1304, 0, 0.2522]], "relaxed_in": "r²SCAN+rVV10", "starting_structure": "a calculated one from the Alexandria database"}, "ground_state": {"method": "r²SCAN+rVV10", "program": "dft", "energy_above_hull_meV_per_atom": 35, "band_gap_eV": 3.4, "band_gap_with_spin_orbit_eV": 3.35, "magnetic_order": "none"}, "notes_on_the_results": {"notes": ["The remaining notes are on the crystal's structure and ground state.", "The crystal's relaxation moved far from the starting structure."], "on_the_method": {"known_error": "In our tests on ten ionic halides to which it gave 4 to 6 eV, HSE06 was 1.1 to 2.6 eV narrower than the measured band gap."}}, "run_times": {"this_property": ["HSE06 single point with band energies, 2 runs (9 atoms): 10 s (36 k-points, bands at 5 k-points) and 22 s (3×3×3 k-mesh, bands at 1 k-point) on 16 vCPUs (Intel Xeon).", "HSE06+SOC single point with band energies (9 atoms, 3×3×3 k-mesh, bands at 1 k-point): 62 s on 16 vCPUs (Intel Xeon).", "Together these used 25 vCPU-minutes."]}}